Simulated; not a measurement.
{"formula": "Y2Ni2Ga7Ge", "space_group": "I4mm", "property": "optical response and colour of a metal", "method": {"name": "r²SCAN", "program": "dft", "known_error": "In our tests on 21 metals, its reflectance near 633 nm missed the measured one by 4 percentage points in the median, but by 19 to 28 in copper, TiN and AuAl₂, and in an earlier test by 38 in VN."}, "notes": ["The spectrum is that of independent particles, without local fields or spin–orbit coupling. The free electrons' damping isn't calculated, but taken as 0.1 eV. The transitions between bands are smeared by 0.1 eV, and their lifetimes, which would smooth peaks and dips, are left out.", "A reflectance is a flat surface's at normal incidence, and the colour is that of its mirror reflection in daylight. They and ε are means over polarisations. The film is free-standing and has that mean ε, and the sunlight is AM1.5G. The sphere is far smaller than the wavelength, and a value for a range is a mean over photon energy. The dip is the lowest clear local minimum from 390 to 750 nm, and its place is only rough.", "The lowest plasmon is taken as the first energy at which ε₁ rises through zero with an ε₂ under 2, or under 5 if that zero is sharp. The strongest peak of energy loss can lie far higher. Over 8 eV ε₁ often grazes zero, so the plasmon can be many eV wide, and another zero could have counted. Its energy hasn't been tested against measurement."], "values": {"unscreened_plasma_energy_of_free_electrons_eV": 4.51, "least_unscreened_plasma_energy_over_polarisations_eV": 2.19, "polarisation_of_plasmon_and_onset": "across c", "lowest_plasmon_eV": 14.83, "interband_onset_eV": null, "reflectance_percent": {"450 nm": 56, "550 nm": 60, "633 nm": 59, "650 nm": 58}, "permittivity_at_633_nm": {"ε1": 0.36, "ε2": 31}, "dip_in_reflectance": {"wavelength_nm": 440, "reflectance_percent": 55}, "interband_ε2": {"0.5 eV": 67, "0.75 eV": 47, "1 eV": 36, "1.25 eV": 34, "1.5 eV": 31, "2 eV": 30, "3 eV": 18, "5 eV": 7.7}, "colour_CIELAB": {"L*": 82, "a*": -2, "b*": 3, "C*": 3}, "sunlight_absorbed_by_an_opaque_piece_percent": 37, "daylight_through_a_10_nm_film_percent": 16, "width_of_hyperbolic_range_eV": 0.0, "absorption_of_a_small_sphere_in_water_um2_per_um3": {"400 to 700 nm": 12, "700 to 1350 nm": 4.6}, "mean_interband_ε2_from_800_to_2500_nm": 41}, "structure": {"cell": {"a": 4.165, "c": 23.908}, "sites": [["Y", "2a", 0, 0, 0], ["Y", "2a", 0, 0, 0.2977], ["Ni", "2a", 0, 0, 0.1426], ["Ni", "2a", 0, 0, 0.8623], ["Ga", "2a", 0, 0, 0.767], ["Ga", "4b", 0, 0.5, 0.0905], ["Ga", "4b", 0, 0.5, 0.1989], ["Ga", "4b", 0, 0.5, 0.4034], ["Ge", "2a", 0, 0, 0.4988]], "relaxed_in": "r²SCAN", "starting_structure": "a calculated one, made by putting other elements into a structure from the Materials Project or the Crystallography Open Database and relaxing it with the learned potential PET-OMat"}, "ground_state": {"method": "r²SCAN", "program": "dft", "energy_above_hull_meV_per_atom": 16, "magnetic_order": "none"}, "notes_on_the_results": {"notes": ["The free electrons' plasma energy is 4.51 eV (5.3 across c and 2.2 along c). The plasmon is given for light polarised across c, where the crystal conducts best. That polarisation's ε₁ first rises through zero at 1.75 eV, but with an ε₂ of 21 that is too damped to count as a plasmon. The lowest zero that is sharp, or has little loss, is the plasmon at 14.83 eV.", "For light polarised across c, the ε₂ of the transitions between bands is already over 1 at 0.3 eV, the lowest energy that is looked at, so no onset is given. A clear window, in which it stays under 1 just above the plasmon, is looked for only where the plasmon lies under 5 eV.", "At 633 nm, by axis, ε is 0.92 + 24i across c and −0.76 + 44i along c. Depending on the polarisation, it reflects 56% across c and 66% along c, a contrast of 10 points.", "The absorption of a small sphere of it in water has no strong, clear peak between 0.5 and 5 eV, but rises to 67 μm² per μm³ by 5 eV. The sphere's plasmon needs ε₁ near −3.5 and a small ε₂.", "From 0.3 eV, the lowest energy that is looked at, to 1.75 eV, ε₁ is negative for one polarisation and positive for another, and that is the widest of several such stretches. But to count as hyperbolic it has to be larger in size than ε₂ in both, and no such range is 0.05 eV wide. Within that stretch it comes nearest at 0.35 eV, where ε is −170 + 144i across c and 58 + 71i along c."]}, "run_times": {"this_property": ["r²SCAN single point with independent-particle optics (12 atoms, 288 k-points, 166 bands, k·p interpolation between the k-points): 2.4 min on 4 vCPUs (AMD EPYC)."]}}